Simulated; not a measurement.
{"formula": "C14H12Ag2N8S2", "space_group": "Aea2", "property": "relaxed structure and formation energy", "method": {"name": "r²SCAN+rVV10", "program": "dft", "known_error": "On molecular and organic crystals with hydrogen in our tests, none with a Hubbard U, it put 14 formation energies 0.1 eV per atom below their measured enthalpies, and made volumes 5% too small, on average. Its competing phases and elements may have used any of our builds. Put on one zero, their energies agreed within 0.13 meV per atom in nine of ten, but about one magnetic run in fifty ended in another state."}, "notes": ["The hull is built from a list of measured and predicted phases of these elements, in the same method. Most of those were relaxed by a learned potential and then loosely by DFT, which in a few left the potential's cell as it was.", "In our tests the cohesive energies of 22 transition metals missed by 0.4 eV per atom on average, and a compound carries its elements' errors in proportion.", "The formation energy leaves out zero-point energy, which matters with so much hydrogen.", "An organic compound can lie far above the hull and still keep, since its bonds change only over high barriers.", "The groups are judged by their atoms' distances, and leave out bonds to metals.", "A label such as C1 counts that element's sites, in the structure's order.", "The formation energy is relative to fcc Ag, graphite, N₂ molecules, H₂ molecules and orthorhombic S₈.", "Our list of phases has no other structure of this formula, so none was compared.", "r²SCAN+rVV10 puts Cu's and Ag's filled d levels too high, so such a compound's gap is typically 0.6 to 1.1 eV too narrow, and can close."], "structure": {"cell": {"a": 12.312, "b": 21.128, "c": 6.595}, "sites": [["Ag", "8b", 0.2194, 0.2375, -0.0183], ["C", "8b", 0.0303, 0.2167, 0.3424], ["C", "8b", 0.0992, 0.4238, 0.6109], ["C", "8b", 0.1241, 0.3623, 0.553], ["C", "8b", 0.1347, 0.496, 0.1491], ["C", "8b", 0.1598, 0.059, 0.7381], ["C", "8b", 0.1953, 0.3853, 0.078], ["C", "8b", 0.2208, 0.4485, 0.1238], ["N", "8b", 0.0396, 0.4782, 0.0889], ["N", "8b", 0.0504, 0.2548, 0.8632], ["N", "8b", 0.1759, 0.4669, 0.6461], ["N", "8b", 0.2277, 0.3428, 0.5415], ["H", "8b", 0.0153, 0.4383, 0.631], ["H", "8b", 0.0614, 0.3282, 0.5173], ["H", "8b", 0.1096, 0.0952, 0.6666], ["H", "8b", 0.1115, 0.3696, 0.0712], ["H", "8b", 0.1421, 0.059, 0.9008], ["H", "8b", 0.2457, 0.0695, 0.7204], ["S", "8b", 0.1403, 0.1741, 0.3028]], "relaxed_in": "r²SCAN+rVV10", "before_relaxation": {"source": "a measured one from the Crystallography Open Database", "space_group": "Aea2", "cell": {"a": 12.227, "b": 21.787, "c": 7.026}, "sites": [["Ag", "8b", 0.2145, 0.241, 0], ["C", "8b", 0.0386, 0.2145, 0.3603], ["C", "8b", 0.0973, 0.4229, 0.6109], ["C", "8b", 0.1232, 0.3633, 0.5661], ["C", "8b", 0.1349, 0.495, 0.1363], ["C", "8b", 0.1615, 0.0567, 0.7145], ["C", "8b", 0.1967, 0.3867, 0.0799], ["C", "8b", 0.2223, 0.4477, 0.1157], ["N", "8b", 0.0395, 0.4774, 0.0814], ["N", "8b", 0.0437, 0.263, 0.8936], ["N", "8b", 0.174, 0.466, 0.6355], ["N", "8b", 0.2273, 0.3442, 0.5526], ["H", "8b", 0.0241, 0.4337, 0.6246], ["H", "8b", 0.067, 0.3354, 0.5445], ["H", "8b", 0.0962, 0.0811, 0.7202], ["H", "8b", 0.1235, 0.3752, 0.0748], ["H", "8b", 0.1914, 0.0523, 0.8401], ["H", "8b", 0.2141, 0.0765, 0.6337], ["S", "8b", 0.1539, 0.1789, 0.3056]]}}, "values": {"formation_energy_eV_per_atom": 0.096, "energy_above_hull_meV_per_atom": 279, "cohesive_energy_eV_per_atom": 4.82, "band_gap_eV": 1.65, "gap_is_direct": true, "least_direct_gap_eV": 1.65, "density_g_per_cm3": 2.22, "volume_Å3_per_atom": 11.29, "magnetic_order": "none", "covalent_groups_of_non_metals_per_formula_unit": {"CNS": 2, "C12H12N6": 1}, "dimensions_of_bonding": 3, "is_polar": true, "nearest_neighbours_Å": {"C–H": 1.08, "C–N": 1.17, "C–S": 1.65, "Ag–N": 2.25}, "neighbours": {"Ag": "2 N at 2.25 and 2.35 Å and 2 S at 2.48 and 2.69 Å [AgN₂S₂, with angles of 91 to 124°]", "C1": "1 N at 1.17 Å and 1 S at 1.65 Å (N–C–S 177°)", "C2, C3 and C6": "1 H at 1.08 to 1.09 Å, 1 N at 1.33 to 1.34 Å and 1 C at 1.39 to 1.40 Å (N–C–C 121 to 122°)", "C4 and C7": "1 N at 1.29 to 1.34 Å and 2 C at 1.40 to 1.49 Å", "C5": "3 H at 1.09 Å and 1 C at 1.49 Å", "N1": "1 C at 1.29 Å and 1 N at 1.34 Å (C–N–N 117°)", "N2": "1 C at 1.17 Å and 1 Ag at 2.25 Å (C–N–Ag 155°)", "N3": "2 C at 1.33 and 1.34 Å (117° apart)", "N4": "2 C at 1.33 and 1.34 Å (117° apart) and 1 Ag at 2.35 Å", "H1, H2, H3, H4, H5 and H6": "1 C at 1.08 to 1.09 Å", "S": "1 C at 1.65 Å and 2 Ag at 2.48 and 2.69 Å"}, "shortest_distances_of_other_pairs_Å": {"Ag–Ag": 3.38}, "lowest_mixture_of_other_formulas": [{"formula": "C3H6N6", "space_group": "P2_1/c", "share_of_atoms": 0.439, "formation_energy_eV_per_atom": -0.23}, {"formula": "C", "share_of_atoms": 0.281}, {"formula": "(NH4)2S", "space_group": "Fm-3m", "share_of_atoms": 0.169, "formation_energy_eV_per_atom": -0.377, "structure_is_from": "OQMD"}, {"formula": "Ag2S", "space_group": "P2_1/c", "share_of_atoms": 0.079, "formation_energy_eV_per_atom": -0.107, "structure_is_from": "the Materials Project"}, {"formula": "(NH4)2S5", "space_group": "P2_1/c", "share_of_atoms": 0.033, "formation_energy_eV_per_atom": -0.3, "structure_is_from": "the Materials Project"}], "energy_above_that_mixture_meV_per_atom": 279}, "measured": ["Measured at an unlisted temperature: a = 12.227 Å, b = 21.787 Å and c = 7.026 Å (Bai et al., CrystEngComm, 2012; COD 7207331). The relaxed volume is 8.3% smaller. In the measured cell, the relaxed fractional coordinates put every atom but H within 0.28 Å of its measured place, and every H within 0.77 Å. A measured place of H is often rough, above all where it was found with X-rays, which hardly see H and put it too near the atom that it is bonded to. One C atom's nearest N in the measured crystal lies at 1.14 Å, and in the relaxed one those two lie 1.17 Å apart. Either the calculation or the measurement may be at fault, since published coordinates are often much less sure than the cell."], "notes_on_the_results": {"notes": ["DFT reaches this structure both by itself and after a learned potential has taken the relaxation's first steps. No distortion of lower symmetry was looked for, except any that an order of spins or orbitals brings, so the crystal may be unstable against one.", "Its volume ends 8% smaller and its cell's c ends 6% shorter than in the measured structure from which it began.", "Through its 2 N and 2 S, Ag shares corners with 2 Ag (Ag–S–Ag 82°). That count leaves out C.", "No moments survive from a start with parallel spins.", "The band gap is direct, at the zone-boundary point k = (0, 1, 0). The valence bands are as high at Γ, to within 0.01 eV. Here k is in the reciprocal axes of the conventional cell."]}, "run_times": {"relaxation_and_ground_state": ["The learned potential PET-MAD, first guess at the structure, which DFT may not use (76 atoms): 48 s on 4 vCPUs (AMD EPYC).", "r²SCAN+rVV10 single point, 3 runs (76 atoms): from 23 s (12 k-points, spin-polarised) to 27 s (48 k-points) on 16 vCPUs (AMD EPYC), summing to 73 s.", "r²SCAN+rVV10 relaxation, 3 runs (76 atoms): from 14 s (12 k-points, 2 steps) to 69 s (12 k-points, 17 steps) on 16 vCPUs (AMD EPYC), summing to 2.0 min.", "r²SCAN+rVV10 single point with band energies, 2 runs (76 atoms, 12 k-points): 17 s (bands at 9 k-points) and 33 s (bands at 35 k-points) on 16 vCPUs (AMD EPYC).", "Together these used 67 vCPU-minutes."]}}